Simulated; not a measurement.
{"title": "Cl* + H* → HCl(g), with both atoms from the first of two neighbouring top atoms that aren't dimerised (GeH–Cl and GeH–H) on otherwise H-covered Ge(001)-2×1, strained by −1.5% in its plane", "sort": "recombinative desorption", "process": "epitaxy on Ge from the vapour, or its doping, pretreatment or contamination", "equation": "Cl* + H* → HCl(g)", "surface": "H-covered Ge(001)-2×1, strained by −1.5% in its plane: rows of dimers, of which one in eight is opened into two units like those of the dihydride. Each dangling bond bears H, except at the reacting site. The site is two neighbouring top atoms that aren't dimerised (Ge and Ge), of which the first bears Cl and the second H. Each also has an outer H. In this step both atoms leave the first. A later move of H from the second, which would give a monohydride dimer, wasn't sought. In the equation, * marks a group on the surface.", "series": [{"series": "recombinative desorption, as the site changes (reaction: Cl* + H* → HCl(g); crystal: Ge; face: (001)-2×1; cover of the other sites: H; strain: strained by −1.5% in its plane)", "what_changes": "the site", "here": "with both atoms from the first of two neighbouring top atoms that aren't dimerised (GeH–Cl and GeH–H)"}, {"series": "recombinative desorption, as the strain changes (reaction: Cl* + H* → HCl(g); crystal: Ge; face: (001)-2×1; cover of the other sites: H; with both atoms from the first of two neighbouring top atoms that aren't dimerised (GeH–Cl and GeH–H))", "what_changes": "the strain", "here": "strained by −1.5% in its plane"}, {"series": "recombinative desorption, as the crystal changes (reaction: Cl* + H* → HCl(g); face: (001)-2×1; cover of the other sites: H; site: two neighbouring top atoms that aren't dimerised, of which only the first reacts; strain: strained by −1.5% in its plane)", "what_changes": "the crystal", "here": "Ge, with both atoms from the first of two neighbouring top atoms that aren't dimerised (GeH–Cl and GeH–H)"}, {"series": "recombinative desorption, as the reaction changes (crystal: Ge; face: (001)-2×1; cover of the other sites: H; site: two neighbouring top atoms that aren't dimerised, of which only the first reacts; strain: strained by −1.5% in its plane)", "what_changes": "the reaction", "here": "Cl* + H* → HCl(g), with both atoms from the first of two neighbouring top atoms that aren't dimerised (GeH–Cl and GeH–H)"}], "method": {"slab": "The slab has 7 atomic layers, and was built, before its strain, at the bulk's r²SCAN+rVV10 lattice constants. Its lowest two layers are held, as is the underside's ending of H. The top's reconstruction and cover were chosen, and weren't tested against others. For this record DFT relaxed all but the 64 held atoms of the slab's 162 (Ge₁₁₂H₄₉Cl), in a periodic cell of 15.76 by 15.76 Å at 90° (2.48 nm²) that is 25 Å high.", "dft": "Plane-wave PAW DFT in our DFT code, with a cutoff of 510 eV (around which the plane waves fade out), the single k-point (0.25, 0.25), Gaussian smearing of 0.02 eV and a dipole correction. Each gas is one molecule in a box, at the same cutoff. Structures were converged on r²SCAN+rVV10's own forces, to 0.03 eV/Å unless a doubt says otherwise, by our optimiser, in which a learned potential only chooses the next point. Each energy is then a single point with a search for lower electronic states, magnetic ones included. The values in HSE06-D3(BJ), rev-vdW-DF2, RPBE and ωB97M-V are such single points on r²SCAN+rVV10's structures, and not those methods' own minima or saddles. RPBE has no dispersion term, so can put a state that dispersion binds, as it does a large adsorbed molecule, far too high.", "search": "Paths were searched with the potential PET-MAD (PET-MAD-S 1.6, learned from r²SCAN without spin), with D3(BJ) added. From 1 choice of reacting atoms it relaxed 96 poses with the bonds half made, tried to climb from 2 of them to saddles, and drove the bonds from 10 other starts, and found 11 paths, repeats included. One of the lowest paths was then tried in DFT. Each saddle has a negative curvature in DFT, and was followed down on both sides. A lower path, or another reaction altogether, may exist.", "clusters": "A value “on a cluster” is the slab's in ωB97M-V, plus the named method's less ωB97M-V's on H11ClGe4, which is cut from each structure around the reacting atoms, with H on its 8 cut bonds. A gas is its own cluster. Those runs are our DFT code's, all-electron and scalar-relativistic, with the functionals in x2c-TZVPPall with added diffuse functions, and with no counterpoise correction. CCSD(T) is on restricted Hartree–Fock orbitals, with a frozen core and frozen natural orbitals, in x2c-TZVPPall, and MP2 adds the step to x2c-QZVPPall with diffuse functions, without extrapolating. Whatever the cluster leaves out, such as most of a molecule's binding by dispersion, stays the hybrid's. As a test of the cut, the change from r²SCAN+rVV10 to ωB97M-V in the barrier differs by 0.07 eV between cluster and slab, or 4% of that value.", "zero_point_terms": "They are harmonic, from the vibrations of 6 atoms at and around the reacting bonds, with all the others held. Each is for r²SCAN+rVV10's own states, and needn't suit a method whose value is between others.", "warnings": "The optimiser's points go through the program's interface for dynamics, which can warn of a trajectory's energy whenever the search jumps to an unrelated structure. A real change of electronic state at a given structure shows against its single point, and is then listed as a doubt."}, "known_errors": ["This sort of step missed our check against measurements. Against 6 measured barriers to the desorption of H₂ from Si, Ge and diamond, and of HCl and HBr from Ge, with zero-point terms added and the lowest of our mechanisms for each, r²SCAN+rVV10 was off by 0.33 eV on average (15% of their mean size), and too high in 4. On the same structures the error was 0.34 eV (15%) in HSE06-D3(BJ), 0.43 eV (19%) in rev-vdW-DF2, 0.49 eV (21%) in RPBE. Of 8 differences over 0.3 eV between those cases, r²SCAN+rVV10 had the right sign in 8, and was off by 0.63 eV (39%) on average. Most of the references rest on desorption peaks with an assumed prefactor, and are uncertain by about 15%. The largest misses, on diamond, are each for one mechanism. ", "In 94 random steps of this kind, a second search with two to four times the tries found a path more than 0.1 eV lower, or one with no barrier, in 6, where barriers averaged 1.0 eV. Six slower ones hadn't ended, and neither search can find a mechanism that wasn't among its routes.", "On our structures, mostly of non-metals, VASP's single points repeated 133 of r²SCAN+rVV10's barriers to 0.008 eV on average (1% of their mean size), and 159 reaction energies to 0.012 eV (1%). A finer k-mesh moved such values by under 0.01 eV on average (under 1%), and by 0.17 eV at most.", "Energies are electronic ones, extrapolated to no smearing, with no zero-point, thermal or entropy terms and no spin–orbit coupling. They hold for this slab and coverage, and the slab's size wasn't varied for this case."], "reacting_bonds": {"site_and_mechanism": "both atoms leave one Ge atom", "bonds_to_form": ["H145–Cl162"], "bonds_to_break": ["Ge11–H145"], "bonds_free_to_break_or_stay": ["Ge11–Cl162"]}, "outcome": "One saddle was found on the path.", "values": [{"quantity": "barrier", "definition": "The energy of the saddle less that of the surface before the step.", "eV": {"r²SCAN+rVV10": 1.89, "CCSD(T) on a cluster": 2.15, "HSE06-D3(BJ)": 1.98, "rev-vdW-DF2": 1.63, "RPBE": 1.59, "ωB97M-V": 2.19}, "agreement": "The slab's 4 methods with dispersion span 0.56 eV, or 30% of r²SCAN+rVV10's value.", "zero_point_term_to_add_eV": {"r²SCAN+rVV10": -0.1}}, {"quantity": "reverse barrier", "definition": "The energy of the saddle less that of the path's end.", "eV": {"r²SCAN+rVV10": 0.63, "CCSD(T) on a cluster": 0.71, "HSE06-D3(BJ)": 0.74, "rev-vdW-DF2": 0.66, "RPBE": 0.83, "ωB97M-V": 0.75}, "agreement": "The slab's 4 methods with dispersion span 0.12 eV, or 19% of r²SCAN+rVV10's value.", "zero_point_term_to_add_eV": {"r²SCAN+rVV10": -0.04}}, {"quantity": "reaction energy", "definition": "The energy of the products apart less that of the surface before the step. It's negative where the step releases energy. The surface after was relaxed from this path's end, and may not be in its lowest form.", "eV": {"r²SCAN+rVV10": 1.46, "CCSD(T) on a cluster": 1.59, "HSE06-D3(BJ)": 1.48, "rev-vdW-DF2": 1.15, "RPBE": 0.8, "ωB97M-V": 1.59}, "agreement": "The slab's 4 methods with dispersion agree on the sign, and span 0.44 eV, or 30% of r²SCAN+rVV10's value. RPBE, without dispersion, has the same sign as r²SCAN+rVV10.", "zero_point_term_to_add_eV": {"r²SCAN+rVV10": -0.09}}, {"quantity": "reaction energy before anything leaves", "definition": "The energy of the path's end less that of the surface before the step.", "eV": {"r²SCAN+rVV10": 1.25, "CCSD(T) on a cluster": 1.44, "HSE06-D3(BJ)": 1.23, "rev-vdW-DF2": 0.97, "RPBE": 0.76, "ωB97M-V": 1.44}, "agreement": "The slab's 4 methods with dispersion agree on the sign, and span 0.47 eV, or 38% of r²SCAN+rVV10's value. RPBE, without dispersion, has the same sign as r²SCAN+rVV10.", "zero_point_term_to_add_eV": {"r²SCAN+rVV10": -0.07}}, {"quantity": "desorption energy of what leaves", "definition": "The energy of the products apart less that of the path's end. It includes the surface's relaxation afterwards, and no barrier to it was searched for.", "eV": {"r²SCAN+rVV10": 0.21, "CCSD(T) on a cluster": 0.15, "HSE06-D3(BJ)": 0.24, "rev-vdW-DF2": 0.18, "RPBE": 0.04, "ωB97M-V": 0.15}, "agreement": "The slab's 4 methods with dispersion agree on the sign, and span 0.09 eV, or 43% of r²SCAN+rVV10's value. RPBE, without dispersion, has the same sign as r²SCAN+rVV10.", "zero_point_term_to_add_eV": {"r²SCAN+rVV10": -0.03}}], "rate_constants": {"about": "log₁₀ of rates in s⁻¹ over one saddle at one site, by harmonic transition-state theory. Each takes its method's energies, and r²SCAN+rVV10's quantum vibrations of the atoms that the zero-point terms cover, with those under 50 cm⁻¹ raised to that. The spread is that of the methods with dispersion. It isn't the whole error, since tunnelling, other paths, anharmonic motion and the other atoms' entropy are left out. None is given where a barrier is too low for the theory, or from a molecule that the method binds by under 3kT. They haven't been checked against measurements, and aren't rates of growth or etching.", "tables": [{"of": "From the surface before the step over the saddle.", "rates": [{"celsius": 300, "log10_per_second": {"r²SCAN+rVV10": -2.2, "CCSD(T) on a cluster": -4.6, "HSE06-D3(BJ)": -3.0, "rev-vdW-DF2": 0.0, "RPBE": 0.4, "ωB97M-V": -4.9}, "spread_in_decades": 4.9}, {"celsius": 400, "log10_per_second": {"r²SCAN+rVV10": 0.2, "CCSD(T) on a cluster": -1.8, "HSE06-D3(BJ)": -0.5, "rev-vdW-DF2": 2.1, "RPBE": 2.4, "ωB97M-V": -2.1}, "spread_in_decades": 4.2}, {"celsius": 500, "log10_per_second": {"r²SCAN+rVV10": 1.9, "CCSD(T) on a cluster": 0.2, "HSE06-D3(BJ)": 1.3, "rev-vdW-DF2": 3.6, "RPBE": 3.9, "ωB97M-V": -0.1}, "spread_in_decades": 3.7}]}, {"of": "Backwards from the path's end over the saddle. The molecule can desorb instead, so this doesn't rank gases by how readily they react.", "rates": [{"celsius": 300, "log10_per_second": {"r²SCAN+rVV10": 7.3, "CCSD(T) on a cluster": null, "HSE06-D3(BJ)": 6.3, "rev-vdW-DF2": 7.0, "RPBE": null, "ωB97M-V": null}}, {"celsius": 400, "log10_per_second": {"r²SCAN+rVV10": 8.1, "CCSD(T) on a cluster": null, "HSE06-D3(BJ)": 7.2, "rev-vdW-DF2": null, "RPBE": null, "ωB97M-V": null}}, {"celsius": 500, "log10_per_second": {"r²SCAN+rVV10": null, "CCSD(T) on a cluster": null, "HSE06-D3(BJ)": 7.9, "rev-vdW-DF2": null, "RPBE": null, "ωB97M-V": null}}]}]}, "states": {"about": "All of these are r²SCAN+rVV10's, unless a key names another method. An atom's number is its place in the cell, and a bonded neighbour is any atom within about 1.3 times the sum of the covalent radii, which at a saddle can be a mere contact. Energies count from the surface before the step, with any arriving gas far away. An imaginary wavenumber is from DFT's curvature along a direction that the optimiser's model gave, so its size is a lower limit. Stiff vibrations are the harmonic ones above 1300 cm⁻¹, of the atoms around the reacting bonds alone. Bader's charges are left out where their basins were doubtful, and on a slab with covalent bonds between like atoms, where their signs can mislead. Löwdin's are on another scale, and are too positive by the electrons that their orbitals miss, as their mean shows. A slab's gap and edges are those of the whole thin slab at its k-points, surface states and underside included, so they aren't the material's own. Those points omit Γ, so they can overstate even the slab's gap, and serve only to compare states. Where a molecule has no bound empty level, its LUMO is a state of its box. The dipole is the whole cell's, and is positive where its positive end is on top.", "in_order": [{"state": "the surface before the step", "is": "a minimum", "energy_eV": 0.0, "lengths_Å": {"H145–Cl162": 2.91, "Ge11–H145": 1.54, "Ge11–Cl162": 2.19}, "stiff_vibrations_per_cm": [2051, 2127], "bonded_neighbours_Å": {"Ge11": "H145 1.54, Cl162 2.19, Ge23 2.43, Ge27 2.43", "H145": "Ge11 1.54", "Cl162": "Ge11 2.19"}, "loewdin_charges_e": {"Ge11": 0.39, "H145": -0.05, "Cl162": -0.27, "mean of all atoms": 0.03}, "gap_eV": {"r²SCAN+rVV10": 1.84, "HSE06-D3(BJ)": 2.24}, "band_edges_from_the_vacuum_eV": {"r²SCAN+rVV10": {"highest_filled": -5.19, "lowest_empty": -3.35}, "HSE06-D3(BJ)": {"highest_filled": -5.37, "lowest_empty": -3.13}}, "dipole_e_Å": 0.02}, {"state": "the path's start", "is": "a minimum", "energy_eV": 0.0, "lengths_Å": {"H145–Cl162": 2.91, "Ge11–H145": 1.54, "Ge11–Cl162": 2.19}}, {"state": "the saddle", "is": "a saddle", "energy_eV": 1.89, "lengths_Å": {"H145–Cl162": 1.58, "Ge11–H145": 1.7, "Ge11–Cl162": 2.68}, "angles_deg": {"Ge11–H145–Cl162": 110, "Ge11–Cl162–H145": 37}, "imaginary_wavenumber_per_cm": 685, "stiff_vibrations_per_cm": [1379, 2111], "bonded_neighbours_Å": {"Ge11": "H145 1.70, Ge23 2.44, Ge27 2.44, Cl162 2.68", "H145": "Cl162 1.58, Ge11 1.70", "Cl162": "H145 1.58, Ge11 2.68"}, "loewdin_charges_e": {"Ge11": 0.17, "H145": 0.16, "Cl162": -0.26, "mean of all atoms": 0.03}, "gap_eV": {"r²SCAN+rVV10": 1.5, "HSE06-D3(BJ)": 1.9}, "dipole_e_Å": 0.0}, {"state": "the path's end", "is": "a minimum", "energy_eV": 1.25, "lengths_Å": {"H145–Cl162": 1.31, "Ge11–H145": 2.38, "Ge11–Cl162": 3.66}, "stiff_vibrations_per_cm": [1575, 2449], "bonded_neighbours_Å": {"Ge11": "H161 1.81, Ge23 2.48, Ge27 2.48", "H145": "Cl162 1.31", "Cl162": "H145 1.31"}, "loewdin_charges_e": {"Ge11": 0.03, "H145": 0.22, "Cl162": -0.24, "mean of all atoms": 0.03}, "gap_eV": {"r²SCAN+rVV10": 1.44, "HSE06-D3(BJ)": 1.89}, "dipole_e_Å": -0.16, "other_bonds_since_the_reactants": "Ge11–H161 formed"}, {"state": "the surface after the step", "is": "a minimum", "stiff_vibrations_per_cm": [1552], "bonded_neighbours_Å": {"Ge11": "H161 1.82, Ge23 2.49, Ge27 2.49"}, "loewdin_charges_e": {"Ge11": 0.05, "mean of all atoms": 0.03}, "gap_eV": {"r²SCAN+rVV10": 1.45, "HSE06-D3(BJ)": 1.89}, "band_edges_from_the_vacuum_eV": {"r²SCAN+rVV10": {"highest_filled": -5.03, "lowest_empty": -3.58}, "HSE06-D3(BJ)": {"highest_filled": -5.2, "lowest_empty": -3.31}}, "dipole_e_Å": 0.19, "other_bonds_since_the_reactants": "Ge11–H161 formed"}, {"state": "the leaving gas", "is": "a molecule of HCl", "lengths_Å": {"H145–Cl162": 1.28}, "stiff_vibrations_per_cm": [2973], "bonded_neighbours_Å": {"H145": "Cl162 1.28", "Cl162": "H145 1.28"}, "loewdin_charges_e": {"H145": 0.28, "Cl162": -0.19, "mean of all atoms": 0.05}, "homo_lumo_gap_eV": {"r²SCAN+rVV10": 7.78, "HSE06-D3(BJ)": 8.29}}]}, "structures": {"about": "Positions in Å of the reacting groups and the atoms that hold them, with the vacuum along +z. The slab is periodic in its plane, so two bonded atoms may be printed a cell apart. The minima and saddles are r²SCAN+rVV10's.", "the path's start": "Ge11 7.54 7.88 15.47; Ge23 7.94 5.87 14.16; Ge27 7.94 9.89 14.16; H145 6.04 7.88 15.81; H161 11.01 7.88 16.73; Cl162 8.43 7.88 17.46", "the saddle": "Ge11 7.26 7.88 15.45; Ge23 7.95 5.92 14.18; Ge27 7.95 9.84 14.18; H145 7.11 7.87 17.15; H161 10.93 7.88 16.69; Cl162 8.53 7.87 17.81", "the path's end": "Ge11 8.08 7.88 15.80; Ge23 7.97 5.99 14.20; Ge27 7.97 9.77 14.19; H145 8.68 7.91 18.10; H161 9.88 7.88 15.84; Cl162 9.33 7.94 19.23"}, "run_times": ["relaxations with the learned potential PET-MAD and D3(BJ) (162 atoms): 30 s on 8 vCPUs (AMD EPYC).", "search for the step's paths with the learned potential PET-MAD and D3(BJ) (162 atoms): 1,423 s on 16 vCPUs (Intel Xeon).", "r²SCAN+rVV10 relaxation in our DFT code, with the learned potential PET-MAD choosing the steps, 2 runs (160 to 162 atoms): 176 to 225 s each on 16 vCPUs (Intel Xeon).", "r²SCAN+rVV10 single point in our DFT code, with a search for lower electronic states, 6 runs (160 to 162 atoms): 297 to 1,891 s each on 16 vCPUs (AMD EPYC).", "r²SCAN+rVV10 search for saddles and their ends in our DFT code, with the learned potential PET-MAD choosing the steps (162 atoms): 1,171 s on 16 vCPUs (AMD EPYC).", "r²SCAN+rVV10 relaxation of a molecule in our DFT code, with the learned potential PET-MAD choosing the steps (2 atoms): 21 s on 8 vCPUs (AMD EPYC).", "r²SCAN+rVV10 single point of a molecule in our DFT code, with a search for lower electronic states (2 atoms): 19 s on 8 vCPUs (AMD EPYC).", "rev-vdW-DF2 single point of a molecule in our DFT code, with a search for lower electronic states (2 atoms): 17 s on 8 vCPUs (AMD EPYC).", "RPBE single point of a molecule in our DFT code, with a search for lower electronic states (2 atoms): 8 s on 8 vCPUs (AMD EPYC).", "HSE06-D3(BJ) single point of a molecule in our DFT code, with a search for lower electronic states (2 atoms): 20 s on 8 vCPUs (AMD EPYC).", "ωB97M-V single point of a molecule in our DFT code, with a search for lower electronic states (2 atoms): 50 s on 8 vCPUs (AMD EPYC).", "rev-vdW-DF2 single point in our DFT code, with a search for lower electronic states (162 atoms): 146 s on 16 vCPUs (AMD EPYC).", "RPBE single point in our DFT code, with a search for lower electronic states (162 atoms): 300 s on 16 vCPUs (Intel Xeon).", "HSE06-D3(BJ) single point in our DFT code, with a search for lower electronic states (162 atoms): 34 s on one H200.", "ωB97M-V single point in our DFT code, with a search for lower electronic states (162 atoms): 103 s on one H200.", "rev-vdW-DF2 single points on 3 structures in our DFT code, with a search for lower electronic states (162 atoms): 568 s on 16 vCPUs (AMD EPYC).", "RPBE single points on 3 structures in our DFT code, with a search for lower electronic states (162 atoms): 523 s on 16 vCPUs (AMD EPYC).", "HSE06-D3(BJ) single points on 3 structures in our DFT code, with a search for lower electronic states (162 atoms): 99 s on one H200.", "ωB97M-V single points on 3 structures in our DFT code, with a search for lower electronic states (162 atoms): 335 s on one H200.", "r²SCAN+rVV10 force constants by finite differences in our DFT code, 4 runs (160 to 162 atoms): 654 to 2,015 s each on 16 vCPUs (AMD EPYC, Intel Xeon).", "r²SCAN+rVV10 force constants by finite differences in our DFT code (2 atoms): 39 s on 8 vCPUs (AMD EPYC).", "single points of a molecule or a capped cluster in HSE06-D3(BJ), ωB97M-V, r²SCAN+rVV10, in a triple-zeta basis, in our DFT code, 5 runs (2 to 16 atoms): 5 to 20 s each on 8 vCPUs (Intel Xeon).", "CCSD(T) of a molecule or a capped cluster in a triple-zeta basis, with MP2 in a quadruple-zeta one, in our DFT code, 4 runs (14 to 16 atoms): 40 to 78 s each on 16 vCPUs (AMD EPYC).", "CCSD(T) of a molecule or a capped cluster in a triple-zeta basis, with MP2 in a quadruple-zeta one, in our DFT code (2 atoms): 5 s on 8 vCPUs (Intel Xeon)."]}